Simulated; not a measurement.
{"material": "amorphous SiO₂ on InGaP₂", "family": "amorphous insulators on silicon, germanium and other cubic channels", "design": {"channel": "InGaP2", "host": "Si", "guest": null, "share": 0.4, "nitrogen": 0}, "what": "one periodic stack of amorphous SiO₂ and InGaP₂(001), with two interfaces", "formula": "Ga24In24O110P40Si49", "method": "A stack is periodic, with two abrupt interfaces on InGaP₂(001), and has no native oxide, interlayer, hydrogen or fixed charge. Both of the channel's faces end in Ga and In. The insulator has just enough extra anions to take the electrons of the faces' cut bonds. The channel is an unstrained, ordered cell of eight atoms, and not a random alloy. The insulator was melted and quenched between the faces by the learned potential PET-MAD, with every mass set to 25 u, under restraints that keep the channel whole, its back bonds free of anions, the anions apart and the film unpolarised. Then r²SCAN relaxed it for up to about eight steps at one k-point, with the channel's inner planes held, and lined up the two sides by the potentials at their atoms. The insulator's edges are medians over 6 cells of the glass alone, which PET-MAD quenched and r²SCAN relaxed. They are from PBE0 with 1/ε∞ of exact exchange, in one snapshot of PET-MAD's zero-point and 300 K vibrations. The channel's edges are HSE06's at r²SCAN's lattice, with the valence edge raised as spin–orbit coupling raises r²SCAN's. The code is our DFT code, but for the channel's lattice and spin–orbit shift and the glass's ε∞, which are VASP's.", "check_against_measurements": {"summary": "This method failed its check, against internal photoemission from one group on 12 channels and photoemission from seven groups on silicon. Between channels, a change in the insulator's conduction edge over the channel's valence edge was 0.68 eV off (root mean square), where 0.5 was allowed and predicting no change gives 0.70. A change of insulator was 0.69 eV off for electrons, against 0.64, and 0.87 for holes, against 0.92. Without silica, both were about twice as far off as predicting no change. Against internal photoemission, the conduction edges of insulators other than silica lay 0.5 eV too low on silicon, on average, and 0.5 eV too high on germanium. Barriers for holes were 0.7 eV too high on average, and Al₂O₃'s and HfO₂'s on silicon 0.9 to 2.3 eV too high. Nine of the alloy channels weren't compared, SiGe among them. The channel's gap, which the barrier for electrons subtracts, is unchecked, as are the density, the permittivity and the bonds.", "properties": {}}, "caveats": ["The potential feels no long-range field, and it sets where the ions near the interface end up, and so the interface's dipole. Melting eight pairs again in r²SCAN moved their mean barriers by up to 0.7 eV, and the standard errors leave that out.", "A stack has a gap if r²SCAN gives it over 0.3 eV at its one k-point. The others are averaged in, and the mean is unsound if they are the majority.", "By our own rule, a cell is partly crystallised if its cations' strongest Bragg peak is over half a perfect crystal's. Glassy ones have 0.15 to 0.4 of it, and some lie between.", "The hybrid's gaps of these glasses can miss those of real films by about 2 eV either way. Silica's is 9.9 eV against a measured 8.9 (Afanas'ev and Stesmans, 2000)."], "this_stack": {"electron_barrier_ev": 4.66, "hole_barrier_ev": 3.429, "r2scan_gap_at_one_k_point_ev": 0.97}, "mean_of_all_stacks": {"electron_barrier_ev": 3.939, "hole_barrier_ev": 4.15, "percent_with_a_gap": 90.0}, "partly_crystallised": false, "strongest_bragg_peak_of_the_cations": 0.134, "mean_atom_of_the_channel_faces": {"bonds_to_insulator_anions": 2.125, "bonds_to_insulator_cations": 0.125, "bonds_along_the_face": 0.0, "share_with_under_four_bonds": 0.062}, "largest_force_left_ev_angstrom": 0.101, "quench_ps": 13.8, "structure_from_learned_potential": {"lattice_angstrom": [[11.355, 0.0, 0.0], [0.0, 11.355, 0.0], [0.0, 0.0, 33.436]], "sites_fractional": [["Ga", 0.9856, 0.9812, 0.4174], ["In", 0.2882, 0.2836, 0.4307], ["Ga", 0.9877, 0.4719, 0.4237], ["In", 0.2097, 0.7013, 0.431], ["Ga", 0.5061, 0.0192, 0.4188], ["In", 0.7705, 0.2566, 0.4217], ["Ga", 0.5231, 0.525, 0.4081], ["In", 0.7452, 0.7546, 0.4194], ["P", 0.1241, 0.368, 0.3845], ["P", 0.385, 0.1416, 0.3814], ["P", 0.113, 0.8555, 0.3814], ["P", 0.3779, 0.6436, 0.3807], ["P", 0.6252, 0.371, 0.3788], ["P", 0.8942, 0.1264, 0.3787], ["P", 0.6057, 0.8757, 0.3793], ["P", 0.8921, 0.6265, 0.3838], ["Ga", 0.0079, 0.2525, 0.3388], ["In", 0.2471, 0.9981, 0.3421], ["Ga", 0.9989, 0.7482, 0.3375], ["In", 0.2507, 0.5009, 0.3401], ["Ga", 0.5021, 0.2543, 0.3377], ["In", 0.7507, 0.0018, 0.3392], ["Ga", 0.4973, 0.7546, 0.3369], ["In", 0.7573, 0.5047, 0.339], ["P", 0.1144, 0.125, 0.2971], ["P", 0.3856, 0.375, 0.2971], ["P", 0.1144, 0.625, 0.2971], ["P", 0.3856, 0.875, 0.2971], ["P", 0.6144, 0.125, 0.2971], ["P", 0.8856, 0.375, 0.2971], ["P", 0.6144, 0.625, 0.2971], ["P", 0.8856, 0.875, 0.2971], ["Ga", 0.0, 0.0, 0.2547], ["In", 0.25, 0.25, 0.2547], ["Ga", 0.0, 0.5, 0.2547], ["In", 0.25, 0.75, 0.2547], ["Ga", 0.5, 0.0, 0.2547], ["In", 0.75, 0.25, 0.2547], ["Ga", 0.5, 0.5, 0.2547], ["In", 0.75, 0.75, 0.2547], ["P", 0.1144, 0.375, 0.2122], ["P", 0.3856, 0.125, 0.2122], ["P", 0.1144, 0.875, 0.2122], ["P", 0.3856, 0.625, 0.2122], ["P", 0.6144, 0.375, 0.2122], ["P", 0.8856, 0.125, 0.2122], ["P", 0.6144, 0.875, 0.2122], ["P", 0.8856, 0.625, 0.2122], ["Ga", 0.0, 0.25, 0.1698], ["In", 0.25, 0.0, 0.1698], ["Ga", 0.0, 0.75, 0.1698], ["In", 0.25, 0.5, 0.1698], ["Ga", 0.5, 0.25, 0.1698], ["In", 0.75, 0.0, 0.1698], ["Ga", 0.5, 0.75, 0.1698], ["In", 0.75, 0.5, 0.1698], ["P", 0.1144, 0.125, 0.1273], ["P", 0.3856, 0.375, 0.1273], ["P", 0.1144, 0.625, 0.1273], ["P", 0.3856, 0.875, 0.1273], ["P", 0.6144, 0.125, 0.1273], ["P", 0.8856, 0.375, 0.1273], ["P", 0.6144, 0.625, 0.1273], ["P", 0.8856, 0.875, 0.1273], ["Ga", 0.999, 0.9936, 0.0813], ["In", 0.2612, 0.239, 0.0876], ["Ga", 0.0016, 0.4983, 0.0856], ["In", 0.2523, 0.7498, 0.0829], ["Ga", 0.5028, 0.9986, 0.0861], ["In", 0.7562, 0.2434, 0.0852], ["Ga", 0.503, 0.5026, 0.0841], ["In", 0.7637, 0.7388, 0.0827], ["P", 0.1211, 0.3647, 0.0503], ["P", 0.3827, 0.1128, 0.0421], ["P", 0.1221, 0.8739, 0.0373], ["P", 0.3839, 0.6176, 0.0399], ["P", 0.6291, 0.3774, 0.0434], ["P", 0.8743, 0.1157, 0.0377], ["P", 0.6345, 0.8879, 0.0454], ["P", 0.8919, 0.6021, 0.0367], ["Ga", 0.019, 0.2333, 0.007], ["In", 0.2292, 0.0257, 0.9908], ["Ga", 0.0284, 0.7198, 0.9987], ["In", 0.2329, 0.4509, 0.9948], ["Ga", 0.4988, 0.2508, 0.0097], ["In", 0.7135, 0.0234, 0.9872], ["Ga", 0.5021, 0.7659, 0.0136], ["In", 0.794, 0.4312, 0.9914], ["O", 0.2266, 0.7082, 0.6327], ["O", 0.5349, 0.4158, 0.6267], ["O", 0.8069, 0.1207, 0.489], ["Si", 0.7529, 0.1882, 0.53], ["O", 0.6655, 0.9088, 0.488], ["O", 0.5743, 0.5744, 0.9577], ["O", 0.5349, 0.4697, 0.4981], ["Si", 0.2971, 0.5883, 0.5443], ["O", 0.0419, 0.6068, 0.6984], ["Si", 0.0357, 0.3987, 0.9332], ["O", 0.3829, 0.5133, 0.5724], ["O", 0.4559, 0.3017, 0.5633], ["O", 0.2845, 0.6153, 0.6997], ["O", 0.1329, 0.9969, 0.6588], ["Si", 0.4305, 0.8389, 0.8456], ["Si", 0.6792, 0.7422, 0.8063], ["O", 0.6344, 0.795, 0.6855], ["O", 0.5363, 0.3708, 0.9251], ["Si", 0.5474, 0.106, 0.7363], ["O", 0.7714, 0.0931, 0.5651], ["O", 0.587, 0.4366, 0.7331], ["Si", 0.014, 0.012, 0.7791], ["O", 0.0838, 0.9613, 0.7392], ["Si", 0.0851, 0.3039, 0.6979], ["Si", 0.8009, 0.6634, 0.6027], ["O", 0.5693, 0.163, 0.9663], ["O", 0.3984, 0.9723, 0.8328], ["O", 0.7832, 0.9422, 0.706], ["Si", 0.6301, 0.2375, 0.8416], ["O", 0.4847, 0.2311, 0.7428], ["O", 0.1628, 0.542, 0.5402], ["O", 0.7361, 0.7322, 0.9252], ["O", 0.7474, 0.2906, 0.9546], ["O", 0.0808, 0.7821, 0.5812], ["Si", 0.2362, 0.2292, 0.6285], ["O", 0.597, 0.5722, 0.6754], ["O", 0.2702, 0.9155, 0.5998], ["O", 0.9394, 0.7886, 0.9612], ["Si", 0.7197, 0.0411, 0.6783], ["Si", 0.241, 0.4616, 0.7915], ["O", 0.7755, 0.5057, 0.9293], ["O", 0.354, 0.5478, 0.9392], ["Si", 0.2181, 0.7846, 0.5927], ["Si", 0.2503, 0.652, 0.9391], ["O", 0.3353, 0.9965, 0.9423], ["O", 0.6149, 0.1995, 0.5188], ["O", 0.1233, 0.2432, 0.6567], ["O", 0.6038, 0.7018, 0.517], ["Si", 0.5748, 0.4314, 0.6788], ["Si", 0.0537, 0.5576, 0.5098], ["O", 0.55, 0.0959, 0.5855], ["O", 0.8943, 0.0801, 0.7678], ["O", 0.4446, 0.8369, 0.8937], ["Si", 0.7832, 0.1657, 0.7743], ["O", 0.802, 0.1564, 0.6789], ["Si", 0.3718, 0.9829, 0.5033], ["O", 0.2003, 0.6655, 0.8951], ["O", 0.6613, 0.5991, 0.8051], ["O", 0.9455, 0.333, 0.6931], ["Si", 0.6692, 0.0174, 0.5887], ["O", 0.4616, 0.0189, 0.7611], ["O", 0.7123, 0.9906, 0.6327], ["Si", 0.7357, 0.8126, 0.7185], ["Si", 0.1229, 0.9065, 0.696], ["O", 0.2341, 0.9702, 0.5142], ["O", 0.1655, 0.4201, 0.6967], ["O", 0.8709, 0.3862, 0.4441], ["Si", 0.9473, 0.7006, 0.6831], ["O", 0.7855, 0.9542, 0.9375], ["Si", 0.582, 0.6968, 0.6561], ["Si", 0.8087, 0.2895, 0.6978], ["Si", 0.2272, 0.03, 0.6243], ["O", 0.164, 0.5435, 0.7616], ["O", 0.9645, 0.4531, 0.5216], ["O", 0.6528, 0.0846, 0.4362], ["O", 0.4345, 0.3843, 0.6895], ["O", 0.299, 0.3492, 0.6164], ["O", 0.9831, 0.9083, 0.8102], ["O", 0.1805, 0.1362, 0.5941], ["O", 0.814, 0.7571, 0.8244], ["O", 0.624, 0.6144, 0.4446], ["O", 0.8409, 0.7172, 0.7147], ["Si", 0.3983, 0.4495, 0.4837], ["O", 0.0001, 0.9039, 0.5228], ["Si", 0.7425, 0.0097, 0.4656], ["O", 0.3054, 0.1586, 0.7918], ["O", 0.9201, 0.833, 0.8856], ["O", 0.0889, 0.5512, 0.461], ["O", 0.8369, 0.9255, 0.4406], ["O", 0.8138, 0.5353, 0.5791], ["O", 0.4095, 0.1073, 0.5223], ["Si", 0.1639, 0.5507, 0.7137], ["O", 0.0185, 0.8223, 0.68], ["O", 0.5108, 0.8517, 0.968], ["O", 0.1285, 0.2273, 0.7367], ["Si", 0.8787, 0.4669, 0.8952], ["O", 0.9922, 0.5323, 0.9158], ["O", 0.6714, 0.0922, 0.7593], ["O", 0.442, 0.7349, 0.6535], ["O", 0.1523, 0.6208, 0.9737], ["O", 0.2436, 0.5457, 0.8306], ["O", 0.6439, 0.8947, 0.5649], ["O", 0.319, 0.3328, 0.4894], ["O", 0.681, 0.8017, 0.7626], ["O", 0.3236, 0.121, 0.6449], ["O", 0.3048, 0.7743, 0.9537], ["Si", 0.4625, 0.3723, 0.7376], ["O", 0.9818, 0.6773, 0.5174], ["O", 0.0766, 0.0188, 0.4595], ["Si", 0.4704, 0.4709, 0.9516], ["Si", 0.1759, 0.2105, 0.7829], ["Si", 0.9759, 0.7852, 0.5492], ["Si", 0.5904, 0.8431, 0.5244], ["Si", 0.8312, 0.4582, 0.5386], ["O", 0.4057, 0.4433, 0.4345], ["O", 0.8158, 0.4923, 0.8533], ["Si", 0.6266, 0.5788, 0.4933], ["O", 0.4538, 0.8769, 0.5207], ["O", 0.5594, 0.7964, 0.8277], ["O", 0.7077, 0.3633, 0.6746], ["O", 0.253, 0.8407, 0.6964], ["O", 0.6153, 0.5781, 0.8799], ["Si", 0.6726, 0.6075, 0.9228], ["O", 0.889, 0.6623, 0.6406], ["Si", 0.6271, 0.2576, 0.933], ["O", 0.583, 0.0703, 0.6909], ["O", 0.2952, 0.7242, 0.5573], ["O", 0.6649, 0.6944, 0.6148], ["O", 0.1724, 0.3875, 0.9394], ["Si", 0.1149, 0.9224, 0.493], ["O", 0.8002, 0.3178, 0.5405], ["O", 0.9678, 0.3686, 0.9763], ["O", 0.752, 0.5263, 0.505], ["O", 0.3124, 0.7616, 0.8338], ["O", 0.6163, 0.3806, 0.8355], ["Si", 0.9465, 0.8003, 0.8392], ["O", 0.1173, 0.1543, 0.9757], ["O", 0.794, 0.281, 0.7463], ["Si", 0.4242, 0.3961, 0.5987], ["O", 0.3647, 0.4227, 0.7697], ["Si", 0.4001, 0.8728, 0.9379], ["O", 0.8509, 0.7665, 0.5718], ["Si", 0.2026, 0.6748, 0.8469], ["Si", 0.4194, 0.0814, 0.8029], ["Si", 0.3088, 0.7281, 0.6719], ["O", 0.3404, 0.5758, 0.497], ["Si", 0.8472, 0.8296, 0.9279], ["O", 0.9439, 0.3381, 0.8993], ["Si", 0.5031, 0.1777, 0.5491], ["O", 0.518, 0.1687, 0.8231], ["O", 0.395, 0.98, 0.4553], ["O", 0.1516, 0.7941, 0.4765], ["O", 0.4146, 0.3869, 0.9872], ["O", 0.1719, 0.3407, 0.8029], ["Si", 0.6747, 0.5085, 0.8416], ["O", 0.7536, 0.2016, 0.8202], ["O", 0.6412, 0.2036, 0.8887], ["O", 0.0919, 0.1105, 0.8018], ["O", 0.066, 0.7146, 0.8354]]}, "structure_after_r2scan": {"lattice_angstrom": [[11.355, 0.0, 0.0], [0.0, 11.355, 0.0], [0.0, 0.0, 33.436]], "sites_fractional": [["Ga", 0.9824, 0.9829, 0.4195], ["In", 0.2839, 0.2852, 0.4325], ["Ga", 0.9827, 0.4735, 0.4257], ["In", 0.204, 0.7034, 0.4333], ["Ga", 0.5025, 0.0221, 0.4212], ["In", 0.7662, 0.2574, 0.4231], ["Ga", 0.5183, 0.5273, 0.4097], ["In", 0.7421, 0.7562, 0.4212], ["P", 0.1205, 0.3687, 0.3858], ["P", 0.3834, 0.1441, 0.3825], ["P", 0.11, 0.8569, 0.3828], ["P", 0.3739, 0.6467, 0.3819], ["P", 0.6214, 0.373, 0.3801], ["P", 0.8914, 0.1273, 0.3798], ["P", 0.6016, 0.8762, 0.381], ["P", 0.8896, 0.6288, 0.3851], ["Ga", 0.0067, 0.252, 0.3393], ["In", 0.2473, 0.9982, 0.3429], ["Ga", 0.9983, 0.7482, 0.338], ["In", 0.2499, 0.5002, 0.341], ["Ga", 0.5014, 0.2539, 0.338], ["In", 0.7488, 0.9999, 0.3401], ["Ga", 0.4962, 0.7541, 0.3374], ["In", 0.7566, 0.5044, 0.3398], ["P", 0.1144, 0.125, 0.2971], ["P", 0.3856, 0.375, 0.2971], ["P", 0.1144, 0.625, 0.2971], ["P", 0.3856, 0.875, 0.2971], ["P", 0.6144, 0.125, 0.2971], ["P", 0.8856, 0.375, 0.2971], ["P", 0.6144, 0.625, 0.2971], ["P", 0.8856, 0.875, 0.2971], ["Ga", 0.0, 0.0, 0.2547], ["In", 0.25, 0.25, 0.2547], ["Ga", 0.0, 0.5, 0.2547], ["In", 0.25, 0.75, 0.2547], ["Ga", 0.5, 0.0, 0.2547], ["In", 0.75, 0.25, 0.2547], ["Ga", 0.5, 0.5, 0.2547], ["In", 0.75, 0.75, 0.2547], ["P", 0.1144, 0.375, 0.2122], ["P", 0.3856, 0.125, 0.2122], ["P", 0.1144, 0.875, 0.2122], ["P", 0.3856, 0.625, 0.2122], ["P", 0.6144, 0.375, 0.2122], ["P", 0.8856, 0.125, 0.2122], ["P", 0.6144, 0.875, 0.2122], ["P", 0.8856, 0.625, 0.2122], ["Ga", 0.0, 0.25, 0.1698], ["In", 0.25, 0.0, 0.1698], ["Ga", 0.0, 0.75, 0.1698], ["In", 0.25, 0.5, 0.1698], ["Ga", 0.5, 0.25, 0.1698], ["In", 0.75, 0.0, 0.1698], ["Ga", 0.5, 0.75, 0.1698], ["In", 0.75, 0.5, 0.1698], ["P", 0.1144, 0.125, 0.1273], ["P", 0.3856, 0.375, 0.1273], ["P", 0.1144, 0.625, 0.1273], ["P", 0.3856, 0.875, 0.1273], ["P", 0.6144, 0.125, 0.1273], ["P", 0.8856, 0.375, 0.1273], ["P", 0.6144, 0.625, 0.1273], ["P", 0.8856, 0.875, 0.1273], ["Ga", 0.9965, 0.9944, 0.0812], ["In", 0.26, 0.2396, 0.0876], ["Ga", 0.9991, 0.501, 0.0862], ["In", 0.2512, 0.7504, 0.0825], ["Ga", 0.5027, 0.9977, 0.0864], ["In", 0.7544, 0.2446, 0.0851], ["Ga", 0.4993, 0.5051, 0.0841], ["In", 0.7622, 0.7398, 0.0828], ["P", 0.1168, 0.3667, 0.052], ["P", 0.3789, 0.1083, 0.0431], ["P", 0.1157, 0.8715, 0.0373], ["P", 0.3782, 0.6154, 0.0395], ["P", 0.6228, 0.3778, 0.0444], ["P", 0.8689, 0.1133, 0.0377], ["P", 0.6307, 0.8858, 0.0452], ["P", 0.8861, 0.6008, 0.0375], ["Ga", 0.0127, 0.2358, 0.0097], ["In", 0.2238, 0.0228, 0.9921], ["Ga", 0.0204, 0.7163, 0.9989], ["In", 0.2203, 0.4407, 0.9929], ["Ga", 0.492, 0.2498, 0.0117], ["In", 0.7035, 0.0227, 0.9877], ["Ga", 0.4962, 0.7641, 0.0133], ["In", 0.7855, 0.4303, 0.9927], ["O", 0.2165, 0.7013, 0.634], ["O", 0.5221, 0.4192, 0.6309], ["O", 0.8036, 0.119, 0.4919], ["Si", 0.747, 0.1865, 0.5322], ["O", 0.6609, 0.9095, 0.4897], ["O", 0.5617, 0.5731, 0.9594], ["O", 0.5293, 0.473, 0.5002], ["Si", 0.2896, 0.589, 0.5462], ["O", 0.0286, 0.6024, 0.701], ["Si", 0.0214, 0.3945, 0.9331], ["O", 0.3751, 0.5142, 0.5746], ["O", 0.4588, 0.3059, 0.5657], ["O", 0.2701, 0.6081, 0.7014], ["O", 0.1204, 0.9967, 0.6619], ["Si", 0.4127, 0.8291, 0.846], ["Si", 0.6623, 0.7342, 0.8075], ["O", 0.6239, 0.793, 0.6867], ["O", 0.5274, 0.3675, 0.9281], ["Si", 0.5322, 0.1026, 0.7391], ["O", 0.7656, 0.0955, 0.5687], ["O", 0.5706, 0.4362, 0.7375], ["Si", 0.9968, 0.0043, 0.7803], ["O", 0.0644, 0.9506, 0.7406], ["Si", 0.0714, 0.2973, 0.7006], ["Si", 0.7888, 0.66, 0.6044], ["O", 0.5599, 0.1592, 0.9686], ["O", 0.3788, 0.9629, 0.8342], ["O", 0.7691, 0.9405, 0.7095], ["Si", 0.6132, 0.2306, 0.8441], ["O", 0.4723, 0.2286, 0.7468], ["O", 0.1555, 0.5421, 0.5424], ["O", 0.7229, 0.7283, 0.9274], ["O", 0.737, 0.2858, 0.9578], ["O", 0.0724, 0.7831, 0.5839], ["Si", 0.2264, 0.2286, 0.6303], ["O", 0.5861, 0.5718, 0.68], ["O", 0.2623, 0.9126, 0.6048], ["O", 0.9258, 0.7849, 0.963], ["Si", 0.7056, 0.0379, 0.6811], ["Si", 0.2231, 0.4564, 0.7939], ["O", 0.762, 0.5015, 0.9304], ["O", 0.3417, 0.541, 0.9401], ["Si", 0.2098, 0.783, 0.5951], ["Si", 0.2401, 0.6478, 0.9403], ["O", 0.3212, 0.99, 0.9424], ["O", 0.6082, 0.1915, 0.5208], ["O", 0.113, 0.2523, 0.6576], ["O", 0.5976, 0.7041, 0.5192], ["Si", 0.5607, 0.4312, 0.6832], ["Si", 0.0462, 0.5575, 0.5121], ["O", 0.5441, 0.0981, 0.5891], ["O", 0.8789, 0.0772, 0.7704], ["O", 0.4268, 0.8263, 0.8943], ["Si", 0.7669, 0.1612, 0.7771], ["O", 0.7863, 0.154, 0.6825], ["Si", 0.3645, 0.9869, 0.5063], ["O", 0.1877, 0.6673, 0.8971], ["O", 0.6425, 0.5913, 0.8063], ["O", 0.9318, 0.3265, 0.697], ["Si", 0.6627, 0.0186, 0.5913], ["O", 0.4449, 0.0153, 0.7633], ["O", 0.7021, 0.9881, 0.6356], ["Si", 0.7233, 0.8092, 0.7204], ["Si", 0.1072, 0.9005, 0.6972], ["O", 0.2272, 0.9689, 0.5171], ["O", 0.1503, 0.4127, 0.7065], ["O", 0.8685, 0.3846, 0.446], ["Si", 0.934, 0.6957, 0.6847], ["O", 0.7752, 0.9507, 0.9389], ["Si", 0.57, 0.6931, 0.6583], ["Si", 0.7938, 0.2866, 0.7014], ["Si", 0.2168, 0.0286, 0.6279], ["O", 0.1543, 0.5515, 0.7658], ["O", 0.9572, 0.4528, 0.524], ["O", 0.65, 0.0867, 0.4384], ["O", 0.4203, 0.3819, 0.6932], ["O", 0.2923, 0.3454, 0.6169], ["O", 0.9638, 0.9005, 0.8113], ["O", 0.1718, 0.133, 0.597], ["O", 0.7959, 0.7474, 0.8268], ["O", 0.6185, 0.6173, 0.4464], ["O", 0.8305, 0.7158, 0.7172], ["Si", 0.3936, 0.4516, 0.4854], ["O", 0.9921, 0.9036, 0.5254], ["Si", 0.739, 0.0103, 0.4676], ["O", 0.2898, 0.1553, 0.7949], ["O", 0.9059, 0.8269, 0.8867], ["O", 0.082, 0.5521, 0.4635], ["O", 0.8332, 0.9265, 0.4426], ["O", 0.802, 0.5331, 0.5805], ["O", 0.3976, 0.1091, 0.5279], ["Si", 0.1498, 0.5483, 0.7176], ["O", 0.005, 0.8168, 0.6794], ["O", 0.4999, 0.8538, 0.9687], ["O", 0.1146, 0.2092, 0.7366], ["Si", 0.8627, 0.4602, 0.8956], ["O", 0.9777, 0.5269, 0.915], ["O", 0.655, 0.0869, 0.7628], ["O", 0.4296, 0.7298, 0.6566], ["O", 0.1421, 0.6147, 0.9749], ["O", 0.2219, 0.5319, 0.8354], ["O", 0.6385, 0.8969, 0.5668], ["O", 0.317, 0.3336, 0.4916], ["O", 0.6663, 0.7951, 0.7641], ["O", 0.3101, 0.1214, 0.6494], ["O", 0.298, 0.7666, 0.9569], ["Si", 0.4472, 0.3694, 0.7411], ["O", 0.9741, 0.6769, 0.5203], ["O", 0.0705, 0.0195, 0.4623], ["Si", 0.4596, 0.4679, 0.9534], ["Si", 0.1597, 0.2014, 0.7833], ["Si", 0.9674, 0.785, 0.5519], ["Si", 0.5847, 0.8458, 0.5262], ["Si", 0.8227, 0.4582, 0.5396], ["O", 0.4008, 0.4458, 0.4363], ["O", 0.797, 0.4827, 0.8541], ["Si", 0.6209, 0.582, 0.4949], ["O", 0.4483, 0.8804, 0.5226], ["O", 0.5427, 0.7885, 0.8289], ["O", 0.6927, 0.3618, 0.6792], ["O", 0.2365, 0.8332, 0.6982], ["O", 0.6003, 0.573, 0.8815], ["Si", 0.6595, 0.6039, 0.9239], ["O", 0.8739, 0.654, 0.6431], ["Si", 0.6175, 0.2539, 0.9353], ["O", 0.5688, 0.0667, 0.6938], ["O", 0.2874, 0.7249, 0.5595], ["O", 0.6523, 0.6893, 0.6168], ["O", 0.1587, 0.3816, 0.9378], ["Si", 0.1075, 0.9227, 0.4957], ["O", 0.789, 0.3186, 0.5415], ["O", 0.9602, 0.3697, 0.978], ["O", 0.7469, 0.5293, 0.506], ["O", 0.2967, 0.7492, 0.8341], ["O", 0.5951, 0.3736, 0.8383], ["Si", 0.9293, 0.7923, 0.8402], ["O", 0.1236, 0.1637, 0.9816], ["O", 0.7774, 0.2778, 0.7498], ["Si", 0.4173, 0.3973, 0.6007], ["O", 0.349, 0.4181, 0.7737], ["Si", 0.3877, 0.867, 0.9385], ["O", 0.8428, 0.7648, 0.5749], ["Si", 0.1854, 0.6658, 0.8485], ["Si", 0.4023, 0.0747, 0.8054], ["Si", 0.2953, 0.7214, 0.6738], ["O", 0.3336, 0.5771, 0.499], ["Si", 0.8347, 0.8251, 0.929], ["O", 0.9257, 0.3312, 0.9015], ["Si", 0.4976, 0.1782, 0.5521], ["O", 0.5011, 0.1583, 0.8274], ["O", 0.3903, 0.9919, 0.4586], ["O", 0.1435, 0.794, 0.4791], ["O", 0.4051, 0.385, 0.9897], ["O", 0.1496, 0.3348, 0.8011], ["Si", 0.6559, 0.5012, 0.8428], ["O", 0.7374, 0.197, 0.823], ["O", 0.6289, 0.1988, 0.8913], ["O", 0.0784, 0.1, 0.8032], ["O", 0.0489, 0.7064, 0.8374]]}, "definitions": "The barrier for holes is the channel's valence edge less the insulator's, and that for electrons is the insulator's conduction edge less the channel's. By our own rule, the glass's valence edge passes over one filled level for every 20 anions, which in oxides usually puts it 0.2 to 0.7 eV under the highest, and with nitrogen can put it further. Its conduction edge passes over up to as many empty levels that are spread over fewer than ten atoms.", "run_times": ["r²SCAN and HSE06 on the channel's crystal in our DFT code (8 atoms): 85 s on 16 vCPUs (Intel Xeon).", "melt, quench and vibrations of the glass with PET-MAD, 6 runs (117 atoms): 2,438 to 2,602 s each on 4 vCPUs (AMD EPYC).", "r²SCAN relaxation of the glass in our DFT code, 6 runs (117 atoms): 114 to 294 s each on 16 vCPUs (AMD EPYC, Intel Xeon).", "levels of the glass in our DFT code, once with HSE06 and twice with dielectric-dependent PBE0, 6 runs (117 atoms): 205 to 374 s each on 16 vCPUs (AMD EPYC, Intel Xeon).", "melt and quench of the insulator on the channel with PET-MAD, 10 runs (247 atoms): 461 to 1,534 s each on 16 vCPUs (AMD EPYC, Intel Xeon).", "r²SCAN relaxation of the stack in our DFT code, 10 runs (247 atoms): 119 to 558 s each on 16 vCPUs (AMD EPYC, Intel Xeon)."]}